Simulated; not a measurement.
{"formula": "CoGe2", "space_group": "Pnnm", "property": "Bader charges", "method": {"name": "r²SCAN, with Bader's analysis of the density", "program": "our DFT code", "known_error": "In our tests on over 100 crystals, our DFT code's and VASP's mean charges of an element differed by 0.01 e in the median, and by about 0.3 e at most, in perchlorates, where our DFT code's match a calculation with all the electrons."}, "notes": ["A Bader charge is not an oxidation state: in a salt it's usually smaller, and in an alloy it also counts how the atoms share the space.", "Our own script averages the atoms' charges, and gives any maximum of the density on a bond between two like atoms of a non-metal or metalloid to those atoms.", "Electrons between the atoms, as in an electride, count as an atom's unless the density has a maximum there.", "The remaining notes are on the crystal's structure and ground state.", "r²SCAN puts the magnetic metals Cr, Fe and Co too low in energy beside many of their compounds, so one that has been made can seem unstable, most of all where that element is among its competing phases.", "r²SCAN can give a metal moments that are too large, or that the real one lacks, and can choose the wrong order."], "caution": "The crystal's structure or ground state is in some doubt; see the notes after the results.", "structure": {"cell": {"a": 5.366, "b": 5.843, "c": 2.952}, "sites": [["Co", "2a", 0, 0, 0], ["Ge", "4g", 0.3894, 0.1997, 0]], "relaxed_in": "r²SCAN", "starting_structure": "a calculated one from the Alexandria database"}, "values": {"mean_charges_e": {"Co": -0.16, "Ge": 0.08}, "mean_basin_volumes_Å3": {"Co": 12.5, "Ge": 16.9}}, "ground_state": {"method": "r²SCAN", "program": "our DFT code", "energy_above_hull_meV_per_atom": 144, "magnetic_order": "ferromagnetic"}, "notes_on_the_results": {"notes": ["The remaining notes are on the crystal's structure and ground state.", "Another structure of this formula, one from the Materials Project in space group Cmce, lies 84 meV per atom below the crystal."]}, "run_times": {"this_property": ["Our DFT code, r²SCAN single point with Bader charges (6 atoms, 1,008 k-points, spin-polarised): 2.2 min on 4 vCPUs (Intel Xeon)."]}}